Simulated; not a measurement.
{"formula": "MgCrF5", "space_group": "P2_1/c", "property": "band gap", "method": {"name": "HSE06, without phonons or spin–orbit coupling", "program": "dft", "known_error": "In our tests on 44 magnetic insulators of 3d metals, HSE06 missed the measured gap, mostly an edge of absorption, by 0.7 eV on average, and was usually too wide."}, "notes": ["Excitations within a partly filled d shell can absorb light far below this gap.", "Coordinates of k are in the reciprocal axes of the conventional cell.", "The remaining notes are on the crystal's structure and ground state.", "r²SCAN+U can choose the wrong magnetic order, or give one to a crystal that really has none."], "caution": "The crystal's structure or ground state is in some doubt; see the notes after the results.", "values": {"band_gap_eV": 4.9, "gap_type": "direct", "valence_top_at": "zone-boundary point k = (0.5, 0, 0)", "conduction_bottom_at": "zone-boundary point k = (0.5, 0, 0)", "least_direct_gap_eV": 4.9, "sizes_of_the_largest_moments_within_atomic_spheres_μB": {"Cr": 2.38}}, "structure": {"cell": {"a": 5.025, "b": 9.589, "c": 7.275, "beta": 109.16}, "sites": [["Mg", "4e", 0.0214, 0.0099, 0.2287], ["Cr", "4e", 0.399, 0.2425, 0.6233], ["F", "4e", 0.0931, 0.1174, 0.5986], ["F", "4e", 0.1467, 0.1068, 0.0114], ["F", "4e", 0.2857, 0.6402, 0.3391], ["F", "4e", 0.3582, 0.1821, 0.3615], ["F", "4e", 0.3649, 0.593, 0.7719]], "relaxed_in": "r²SCAN+U (U = 1 eV on Cr)", "starting_structure": "a guess, made by putting other elements into a known structure and scaling its cell"}, "ground_state": {"method": "r²SCAN+U", "program": "dft", "energy_above_hull_meV_per_atom": 55, "band_gap_eV": 3.14, "magnetic_order": "ferromagnetic", "kind_of_order_is_decided_in_this_method": false}, "notes_on_the_results": {"notes": ["Both edges belong to the majority spin.", "The remaining notes are on the crystal's structure and ground state.", "Another structure of this formula, one built by analogy with a form of BaCrF₅, in space group P2_12_12_1, lies 12 meV per atom below the crystal.", "The magnetic order is undecided, since the lowest states are too close to rank with confidence.", "The gap depends on the order: in r²SCAN+U and on the same k-points, another state, with opposed spins and no net moment, has a gap that is 0.10 eV wider."]}, "run_times": {"this_property": ["HSE06 single point with band energies (28 atoms, 24 k-points, bands at 5 k-points, spin-polarised): 65 s on 16 vCPUs (AMD EPYC)."]}}